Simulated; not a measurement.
{"formula": "SmCrTeO6", "space_group": "P-31c", "property": "relaxed structure and formation energy", "method": {"name": "r²SCAN+U (U = 1 eV on Cr)", "program": "our DFT code", "known_error": "On oxides and halides with a U in our tests, it missed measured formation enthalpies by 0.03 eV per atom and volumes by 1% on average. Its competing phases and elements may have used any of our builds. Put on one zero, their energies agreed within 0.13 meV per atom in nine of ten, but about one magnetic run in fifty ended in another state."}, "notes": ["A learned potential took the relaxation's first steps, and DFT finished it. No distortion of lower symmetry was looked for, except any that an order of spins or orbitals brings, so the crystal may be unstable against one.", "The values with spin–orbit coupling rest on a further run, with no atom moved and the spins started along c. All the others leave it out.", "The hull is built from a list of measured and predicted phases of these elements, in the same method. Most of those were relaxed by a learned potential and then loosely by DFT, which in a few left the potential's cell as it was.", "The energies of the metals with a U, and of O₂, F₂ and Cl₂, each have a shift that is fitted to measured formation enthalpies.", "Our list of phases has no other structure of this formula, so none was compared.", "Sm is calculated as trivalent, with its 4f electrons held in the core, so their moment and levels are left out. Its PAW file is pslibrary's, regenerated with an added f projector that was set by agreement with VASP.", "Holding 4f in the core leaves false steps in formation energy from one lanthanide to the next. In our tests against measurement, and relative to La₂O₃, the sesquioxides in plain r²SCAN are bound too weakly by 0.4 eV for each Pr, 0.25 for Nd and 0.1 for Sm, and too strongly by up to 0.1 for Tb to Er and 0.2 for Tm. Gd's and Lu's, with 4f in the valence, are 0.15 and 0.2 too weak on that scale. The steps are smaller in alloys. The energy above the hull mostly cancels these steps. A frozen 4f shell overstates the lanthanides' contraction. In our r²SCAN tests against measured cells, insulators' volumes were typically 2% too large with Pr or Nd and 1 to 2% too small with Dy to Tm, against 0.5% too large with Y, La or Lu. Sm's empty 4f level may really lie below the conduction band, and narrow the gap.", "Its gap is called direct or indirect in the zone of the magnetic cell, which is twice as large as the crystal's primitive cell and folds its bands.", "In our tests on oxides, the gap in r²SCAN with a U missed measured ones by 0.5 eV on average, and was about as often too wide as too narrow.", "Its values with spin–orbit coupling are our DFT code's without it, plus the changes that VASP finds in r²SCAN+U, since our DFT code can't add it with our PAW files that hold 4f electrons in the core.", "r²SCAN+U can choose the wrong magnetic order, or give one to a crystal that really has none."], "values": {"formation_energy_eV_per_atom": -2.392, "energy_above_hull_meV_per_atom": 0, "band_gap_eV": 3.19, "gap_is_direct": false, "least_direct_gap_eV": 3.32, "density_g_per_cm3": 6.17, "volume_Å3_per_atom": 12.74, "magnetic_order_without_4f_moments": "antiferromagnetic", "kind_of_order_is_decided_in_this_method": true, "net_moment_without_4f_moments_μB_per_formula_unit": 0.0, "formation_energy_with_spin_orbit_eV_per_atom": -2.382, "band_gap_with_spin_orbit_eV": 3.19, "dimensions_of_bonding": 3, "is_polar": false, "nearest_neighbours_Å": {"Te–O": 1.93, "Cr–O": 1.99, "Sm–O": 2.36}, "neighbours": {"Sm": "6 O at 2.36 Å [SmO₆ octahedron]", "Cr": "6 O at 1.99 Å [CrO₆ octahedron, angles 80 to 94°]", "Te": "6 O at 1.93 Å [TeO₆ octahedron, angles 83 to 94°]", "O": "1 Te at 1.93 Å, 1 Cr at 1.99 Å (Te–O–Cr 99°) and 1 Sm at 2.36 Å"}, "shortest_distances_of_other_pairs_Å": {"Sm–Cr": 3.88}, "lowest_mixture_of_other_formulas": [{"formula": "Cr2TeO6", "space_group": "P4_2/mnm", "share_of_atoms": 0.5, "formation_energy_eV_per_atom": -1.906}, {"formula": "Sm2TeO6", "space_group": "P2_12_12_1", "share_of_atoms": 0.5, "formation_energy_eV_per_atom": -2.846, "structure_is_from": "the Materials Project"}], "energy_above_that_mixture_meV_per_atom": -15}, "structure": {"cell": {"a": 5.144, "c": 10.007}, "sites": [["Sm", "2b", 0, 0, 0], ["Cr", "2c", "1/3", "2/3", 0.25], ["Te", "2d", "2/3", "1/3", 0.25], ["O", "12i", 0.009, 0.3702, 0.6427]], "relaxed_in": "r²SCAN+U (U = 1 eV on Cr)", "before_relaxation": {"source": "a calculated one from the Materials Project", "space_group": "P-31c", "cell": {"a": 5.22, "c": 10.087}, "sites": [["Sm", "2b", 0, 0, 0], ["Cr", "2c", "1/3", "2/3", 0.25], ["Te", "2d", "2/3", "1/3", 0.25], ["O", "12i", 0.0102, 0.3699, 0.6419]]}}, "notes_on_the_results": {"notes": ["Through its 6 O, Sm shares corners with 6 Cr and 6 Te. Through its 6 O, Cr shares edges with 3 Te, and corners with 6 Sm. Through its 6 O, Te shares edges with 3 Cr, and corners with 6 Sm.", "The formation energy is relative to rhombohedral Sm, Cr's fitted energy, trigonal Te and O₂'s fitted energy.", "The relaxed crystal is itself among the listed phases, one from the Materials Project, and the Materials Project or the COD lists a sample in its space group.", "Occupations of the d shells' natural orbitals, out of 1 for each spin, with U = 1 eV on Cr: Cr, majority 0.98 × 3, 0.30 × 2 and minority 0.24 × 2, 0.09 × 2, 0.07.", "In VASP's r²SCAN+U, the gap with spin–orbit coupling is 3.12 eV, against 3.13 eV without it."]}, "run_times": {"relaxation_and_ground_state": ["The learned potential PET-OMat, first guess at the structure, which DFT may not use (18 atoms): 9 s on 4 vCPUs (AMD EPYC).", "Our DFT code, r²SCAN+U single point, 6 runs (18 atoms): from 10 s (48 k-points, light settings) to 35 s (100 k-points, spin-polarised, light settings) on 4 vCPUs, summing to 1.7 min.", "Our DFT code, r²SCAN+U single point, 7 runs (spin-polarised): from 9 s (18 atoms, 196 k-points) to 51 s (36 atoms, 128 k-points) on 16 vCPUs (AMD EPYC), summing to 2.3 min.", "Our DFT code, r²SCAN+U relaxation (18 atoms, 48 k-points, spin-polarised, 5 steps): 10 s on 16 vCPUs (AMD EPYC).", "Our DFT code, r²SCAN+U single point with band energies, 3 runs (36 atoms, 128 k-points, spin-polarised): from 57 s (bands at 20 k-points) to 98 s (bands at 25 k-points) on 16 vCPUs, summing to 3.8 min."]}}